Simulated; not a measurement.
{"molecule": "Al(iBu)", "what": "How isobutylaluminium ionises, takes up an electron and breaks into ions, in the gas", "formula": "C4H9Al", "ligands": {"iBu": "isobutyl"}, "about": "Each species is calculated as one molecule in vacuum, in its lowest form found. Molecules are chosen to fill series, and some have never been made.", "series": ["The ions of AlX, in the gas", "The ions of AlHₙ(iBu), in the gas", "The ions of AlMeₙ(iBu), in the gas", "The ions of Al(iBu)ₙ, in the gas", "The ions of Al(iBu)Clₙ, in the gas", "Ions by the loss of X from AlX, in the gas", "Ions by the loss of iBu from AlHₙ(iBu), in the gas", "Ions by the loss of iBu from AlMeₙ(iBu), in the gas", "Ions by the loss of iBu from Al(iBu)ₙ, in the gas", "Ions by the loss of iBu from Al(iBu)Clₙ, in the gas"], "method": {"program": "PySCF 2.15.1, with density fitting. Our own code converges most of its orbitals, by direct minimisation, moves the atoms, and does some of its sums in a faster order.", "structures": "Relaxed in ωB97X-D3(BJ) and def2-TZVP (def2-SVP on C and H past 12 atoms), with core potentials beyond Kr, and with diffuse s and p functions for an anion. Differences of its forces gave the harmonic vibrations. Hirshfeld's charges and spins rest on spherical, spin-restricted Hartree–Fock atoms in their ground configurations, with fractional fillings.", "search": "A neutral's shapes, conformers and spins were searched with the learned potential OrbMol-v2, and then with DFT. Each ion was relaxed in its likely spins, first in def2-SVP, from the neutral's structure, from forms that the potential proposed and, with up to 8 atoms, from stretched and bent ones. It's the lowest form that any start reached, even if its bonds changed. Other isomers weren't searched for, and may lie lower.", "energies": "Differences of single points on those structures, with all electrons and scalar relativity (X2C), in x2c-TZVPPall with diffuse s, p and d functions (on H, x2c-TZVPall with a diffuse s). Each electronic state is the lowest found in ωB97X-D3(BJ), and the other methods start from it. Open shells are unrestricted, and so is a singlet where that was found to lower it. The main method is ωB97M-V, whose VV10 term is added after convergence, and B2GP-PLYP is a double hybrid. Each species has the spin that is lowest in ωB97M-V, unless all three other functionals put another lower. PBE0, and r²SCAN more so, tend to spread a hole or an extra electron too widely, which makes such ions too stable. An anion counts only if it holds its electron, in ωB97M-V and at its own structure, since the energy of one that doesn't depends on the basis.", "CCSD(T)": "On BHandHLYP's determinant of the same state, in x2c-QZVPPall with diffuse s to f functions (on H, x2c-TZVPPall with diffuse s and p). The empty orbitals are cut to the natural ones with fillings over about 10⁻⁴, and MP2 adds the rest. The valence is correlated, with the outer core of groups 1 to 12 and the filled d shell of groups 13 and 14. It isn't extrapolated to a complete basis.", "shared_terms": "Every method's value includes the same spin–orbit shift, from two-component X2C with Boettger's screening, in a split-valence basis, with 30% exact and 70% non-collinear Slater exchange, whose spin part is scaled where a transition metal's spin would otherwise change. In tests that scaling itself lowered a state by up to 0.14 eV (2% of an ionisation energy), and which states had it isn't recorded. The shift can also miss much of a degenerate level's lowering, which matters most in small radicals of heavy metals. Adiabatic values and thresholds are for 0 K, with the same unscaled zero-point energies. Vertical ones have none. An affinity is positive where the anion lies below the neutral.", "neutrals_whose_search_was_refined_in_PBE0-D3(BJ)_in_dft": ["iBu"]}, "checks_against_measurements": ["On 58 measured vertical ionisation energies of main-group molecules (all closed-shell, and mostly halides, hydrides and organics), ωB97M-V is off by a mean of 0.14 eV (1.3%), which passes the limit of 3% that was set beforehand, as do its trends. Its mean signed error is -0.7%, and its largest is 0.64 eV. Its differences between related molecules are 8% off, and 123 of the 123 that are clearly not zero have the right sign. The other methods' mean errors are PBE0-D3(BJ) 2.6% on 58, r²SCAN-D4 3.9% on 58, B2GP-PLYP-D3(BJ) 1.5% on 58, CCSD(T) 0.8% on 57.", "On 34 measured adiabatic ionisation energies of main-group molecules (mostly small hydrides, halides and alkyls, and none of Ga, In, Sn or Zn), ωB97M-V is off by a mean of 0.16 eV (1.6%), which passes the limit of 3% that was set beforehand, as do its trends. Its mean signed error is -1.5%, and its largest is 0.49 eV. Its differences between related molecules are 6% off, and 62 of the 63 that are clearly not zero have the right sign. The other methods' mean errors are PBE0-D3(BJ) 2.0% on 52, r²SCAN-D4 2.6% on 52, B2GP-PLYP-D3(BJ) 1.4% on 52, CCSD(T) 0.7% on 52. Cases that ωB97M-V was probably fitted to don't count for it.", "On 16 measured thresholds of dissociative ionisation (of halomethanes, three hydrides and three carbonyls), ωB97M-V is off by a mean of 0.25 eV (2.1%), which passes the limit of 3% that was set beforehand, as do its trends. It had no case like this one, so this counts as unchecked.", "Vertical affinities and the other thresholds have no check of their own."], "check_of_the_search": "120 of these molecules, of up to 25 atoms, were drawn at random and calculated again from other starts, with twice the search. Of 63 main-group ones, 59 kept their ionisation energies and adiabatic affinity within 0.05 eV (about 0.5% of an ionisation energy), and in 1 a value changed by over 0.2 eV or only one search found the ion. Of 57 with a transition metal, 54 kept their ionisation energies and adiabatic affinity within 0.05 eV (about 0.5% of an ionisation energy), and in none a value changed by over 0.2 eV or only one search found the ion.", "check_in_a_second_code": "Psi4 1.11 repeated ωB97M-V's single points for 56 small molecules drawn at random, from its own first guess and with no search for the electronic state. Of 99 adiabatic ionisation energies and affinities, 88 agree within 0.02 eV (about 0.2% of an ionisation energy, or 1% of an affinity), and 9 differ by over 0.1 eV. In 8 of those Psi4's total energies are the higher, as they would be if it stopped in a higher state. The median difference is 0.3 meV. ", "ionisation": {"vertical_ionisation_energy": {"eV": {"ωB97M-V": 7.32, "PBE0-D3(BJ)": 7.2, "r²SCAN-D4": 7.12, "B2GP-PLYP-D3(BJ)": 7.27, "CCSD(T)": 7.46}, "agreement": "They agree on its sign, and span 0.34 eV (5% of ωB97M-V's).", "of_which_eV": {"spin–orbit": 0.0}}, "adiabatic_ionisation_energy": {"eV": {"ωB97M-V": 7.15, "PBE0-D3(BJ)": 7.02, "r²SCAN-D4": 6.95, "B2GP-PLYP-D3(BJ)": 7.13, "CCSD(T)": 7.31}, "agreement": "They agree on its sign, and span 0.36 eV (5% of ωB97M-V's).", "of_which_eV": {"zero-point": 0.0, "spin–orbit": 0.0}}, "the_ion's_relaxation_from_the_neutral's_structure_in_ωB97M-V_eV": -0.17, "the_orbital_that_is_emptied_in_ωB97M-V": {"percent_on": {"Al 3s": 32, "C 2p": 29, "Al 3p": 27, "H 1s": 5, "beyond the free atoms' filled and partly filled shells": 4}, "rms_radius_Å": 2.0, "without_that_electron_it_is_a": "doublet"}}, "attachment": {"notes": ["At the neutral's structure, Al(iBu)⁻ isn't bound in these calculations, so no vertical affinity is given.", "The lowest form found of Al(iBu)⁻ doesn't hold its electron in ωB97M-V."]}, "breaking": {"a_threshold_is": "The least energy that an electron has to bring, for two parts at rest in their lowest forms. An ion can appear later than that, since no barrier or rate of breaking is calculated, and attachment happens only at the molecule's resonances, which aren't calculated either. A negative threshold means that the step gives out energy. To break a bond into neutrals or an ion pair, an electron usually has to excite the molecule first, which can take several eV more than the energy given. Only the breaks that are listed were calculated, and another, such as one within a ligand or the loss of H2 or HX, may need less.", "breaks": [{"parts": [{"species": "Al", "name": "aluminium atom", "spins": {"Al": "doublet", "Al⁺": "singlet", "Al⁻": "triplet"}, "in_ωB97M-V_eV": {"adiabatic ionisation energy": 5.66, "adiabatic electron affinity": 0.32}}, {"species": "iBu", "name": "isobutyl radical", "spins": {"iBu": "doublet", "iBu⁺": "singlet", "iBu⁻": "singlet"}, "in_ωB97M-V_eV": {"adiabatic ionisation energy, to iBu⁺ (rearranged)": 6.35, "adiabatic electron affinity": 0.07}, "notes": ["iBu⁺ has 1 stretched or broken C–H bond (2.02 Å) and 1 new C–H contact at a bonding distance (1.12 Å)."]}], "thresholds": [{"bond dissociation energy at 0 K": "Al(iBu) → Al + iBu", "eV": {"ωB97M-V": 2.87, "PBE0-D3(BJ)": 2.69, "r²SCAN-D4": 2.54, "B2GP-PLYP-D3(BJ)": 2.76, "CCSD(T)": 2.82}, "agreement": "They agree on its sign, and span 0.33 eV (11% of ωB97M-V's).", "of_which_eV": {"zero-point": -0.09, "spin–orbit": -0.01}}, {"dissociative ionisation": "e⁻ + Al(iBu) → Al⁺ + iBu + 2 e⁻", "eV": {"ωB97M-V": 8.52, "PBE0-D3(BJ)": 8.78, "r²SCAN-D4": 8.7, "B2GP-PLYP-D3(BJ)": 8.64, "CCSD(T)": 8.78}, "agreement": "They agree on its sign, and span 0.26 eV (3% of ωB97M-V's).", "of_which_eV": {"zero-point": -0.09, "spin–orbit": 0.0}, "dissociation_energy_of_Al(iBu)⁺_into_these_in_ωB97M-V_eV": 1.38}, {"dissociative ionisation": "e⁻ + Al(iBu) → Al + iBu⁺ (rearranged) + 2 e⁻", "eV": {"ωB97M-V": 9.22, "PBE0-D3(BJ)": 9.13, "r²SCAN-D4": 9.01, "B2GP-PLYP-D3(BJ)": 9.22, "CCSD(T)": 9.4}, "agreement": "They agree on its sign, and span 0.39 eV (4% of ωB97M-V's).", "of_which_eV": {"zero-point": -0.09, "spin–orbit": -0.01}, "dissociation_energy_of_Al(iBu)⁺_into_these_in_ωB97M-V_eV": 2.07}, {"dissociative attachment": "e⁻ + Al(iBu) → Al⁻ + iBu", "eV": {"ωB97M-V": 2.55, "PBE0-D3(BJ)": 2.19, "r²SCAN-D4": 1.95, "B2GP-PLYP-D3(BJ)": 2.45, "CCSD(T)": 2.38}, "agreement": "They agree on its sign, and span 0.60 eV (24% of ωB97M-V's).", "of_which_eV": {"zero-point": -0.09, "spin–orbit": 0.0}}, {"dissociative attachment": "e⁻ + Al(iBu) → Al + iBu⁻", "eV": {"ωB97M-V": 2.8, "PBE0-D3(BJ)": 2.76, "r²SCAN-D4": 2.63, "B2GP-PLYP-D3(BJ)": 2.77, "CCSD(T)": 2.71}, "agreement": "They agree on its sign, and span 0.17 eV (6% of ωB97M-V's).", "of_which_eV": {"zero-point": -0.14, "spin–orbit": -0.01}}, {"ion pair": "e⁻ + Al(iBu) → Al⁺ + iBu⁻ + e⁻", "eV": {"ωB97M-V": 8.46, "PBE0-D3(BJ)": 8.85, "r²SCAN-D4": 8.79, "B2GP-PLYP-D3(BJ)": 8.65, "CCSD(T)": 8.68}, "agreement": "They agree on its sign, and span 0.39 eV (5% of ωB97M-V's).", "of_which_eV": {"zero-point": -0.14, "spin–orbit": 0.0}}]}], "notes": ["In ωB97M-V the lowest dissociative ionisation here is e⁻ + Al(iBu) → Al⁺ + iBu + 2 e⁻, at 8.52 eV. It's the lowest in the other methods too.", "In ωB97M-V the lowest dissociative attachment here is e⁻ + Al(iBu) → Al⁻ + iBu, at 2.55 eV. It's the lowest in the other methods too."]}, "structures": [{"species": "Al(iBu)", "spin": "singlet", "spins_relaxed": ["singlet", "triplet"], "starts_relaxed": {"by the learned potential": 30, "by DFT": 4}, "in_ωB97X-D3(BJ)": {"parts": [{"part": "Al", "count": 1, "Hirshfeld_charge_e": 0.19}, {"part": "iBu", "count": 1, "distances_Å": {"Al–C": 1.995}, "Hirshfeld_charge_e": -0.19}], "zero_point_energy_eV": 3.286, "atoms_Å": "Al 0.000 0.000 0.000; C -1.504 2.946 0.331; C -2.345 1.694 0.608; C -3.023 1.205 -0.677; C -1.472 0.581 1.215; H -0.711 2.736 -0.412; H -2.115 3.769 -0.073; H -1.010 3.306 1.248; H -3.146 1.982 1.316; H -3.629 0.304 -0.491; H -3.681 1.974 -1.113; H -2.272 0.945 -1.449; H -1.032 0.919 2.175; H -2.095 -0.300 1.470"}}, {"species": "Al(iBu)⁺", "spin": "doublet", "⟨S²⟩_in_ωB97M-V": 0.76, "starts_relaxed": {"by the learned potential": 14, "by DFT": 2}, "in_ωB97X-D3(BJ)": {"parts": [{"part": "Al", "count": 1, "Hirshfeld_charge_e": 0.71, "Hirshfeld_spin": 0.59}, {"part": "iBu", "count": 1, "distances_Å": {"Al–C": 2.012}, "Hirshfeld_charge_e": 0.29, "Hirshfeld_spin": 0.41}], "zero_point_energy_eV": 3.281, "atoms_Å": "Al 0.000 0.000 0.000; C -1.300 2.679 0.476; C -2.172 1.452 0.750; C -2.819 0.926 -0.533; C -1.360 0.351 1.440; H -0.484 2.440 -0.251; H -1.873 3.493 0.009; H -0.824 3.065 1.389; H -2.974 1.740 1.456; H -3.445 0.040 -0.352; H -3.433 1.693 -1.027; H -2.044 0.639 -1.287; H -0.818 0.666 2.347; H -1.906 -0.588 1.626"}}], "run_times": ["search over shapes, conformers and spins, with the learned potential OrbMol-v2 (14 atoms): 29 s on 4 vCPUs (AMD EPYC).", "ωB97X-D3(BJ) relaxations of a neutral species, with its vibrations, and its single points in four functionals and with spin–orbit coupling, and its ions at that structure, its Hartree–Fock orbitals and its dipole in small fields, in PySCF, 3 runs (1 to 14 atoms): 32 to 517 s each on 4 vCPUs (AMD EPYC).", "CCSD(T) in a quadruple-zeta basis, in PySCF, 6 runs (13 to 14 atoms): 42 to 568 s each on 8 vCPUs (AMD EPYC, Intel Xeon).", "search over the ions' shapes, conformers and spins, with the learned potential OrbMol-v2, 2 runs (13 to 14 atoms): 30 to 224 s each on 4 vCPUs (AMD EPYC).", "ωB97X-D3(BJ) relaxations of a cation, with its vibrations, and its single points in four functionals and with spin–orbit coupling, in PySCF, 3 runs (1 to 14 atoms): 9 to 450 s each on 4 vCPUs (AMD EPYC).", "ωB97X-D3(BJ) relaxations of an anion, in PySCF (14 atoms): 630 s on 4 vCPUs (AMD EPYC).", "CCSD(T) in a quadruple-zeta basis, in PySCF, 3 runs (1 atoms): 8 to 24 s each on 4 vCPUs (AMD EPYC).", "ωB97X-D3(BJ) relaxations of an anion, with its vibrations, and its single points in four functionals and with spin–orbit coupling, in PySCF, 2 runs (1 to 13 atoms): 21 to 254 s each on 4 vCPUs (AMD EPYC)."]}